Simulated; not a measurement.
{"formula": "Ni2Se3", "space_group": "P-31c", "property": "electric field gradients and quadrupole couplings", "method": {"name": "r²SCAN", "program": "our DFT code", "known_error": "In our tests on 74 crystals, none a known magnet or with a U, 83 quadrupole couplings lay typically 10% from the measured ones, but small ones can be far off, and in four salts with nearly degenerate d orbitals Fe's Mössbauer splittings were mostly 1.6 to 3 times too large."}, "notes": ["The gradients are for atoms at rest. Vzz is the tensor's principal value of largest size. A coupling is the size of eQVzz/h, for the isotope's tabulated quadrupole moment Q (Stone, IAEA, INDC(NDS)-0833, 2021). A site's number counts its element's sites in the structure's order.", "The gradients are those of the magnetic state, whose order, uneven filling of the orbitals or slight distortion can give a site a gradient or an asymmetry that the structure's symmetry forbids. Where it makes a site's atoms differ, the largest is given. An NQR line leaves out the hyperfine field of that order, which would split it.", "The remaining notes are on the crystal's structure and ground state.", "Without a U, r²SCAN can turn an insulating sulfide or selenide with moments into a metal, as r²SCAN did GaV₄S₈ in our tests, though most such metals had no gap in HSE06 either.", "r²SCAN can give a metal moments that are too large, or that the real one lacks, and can choose the wrong order."], "caution": "Some of these results are doubtful; see the notes after them.", "structure": {"cell": {"a": 6.214, "c": 10.523}, "sites": [["Ni", "2b", 0, 0, 0], ["Ni", "2c", "1/3", "2/3", 0.25], ["Ni", "4f", "1/3", "2/3", 0.5076], ["Se", "12i", 0.0051, 0.3357, 0.1194]], "relaxed_in": "r²SCAN", "starting_structure": "a calculated one from the Open Quantum Materials Database"}, "values": {"sites": {"Ni1": {"Vzz_1e21_V_per_m2": 0.24, "asymmetry": 0.0, "Vzz_axis": "along c", "isotope": "61Ni", "quadrupole_coupling_size_MHz": 0.957, "highest_NQR_line_MHz": 0.479}, "Ni2": {"Vzz_1e21_V_per_m2": -2.2, "asymmetry": 0.0, "Vzz_axis": "along c (towards a neighbouring Ni)", "isotope": "61Ni", "quadrupole_coupling_size_MHz": 8.6, "highest_NQR_line_MHz": 4.3}, "Ni3": {"Vzz_1e21_V_per_m2": 0.42, "asymmetry": 0.0, "Vzz_axis": "along c", "isotope": "61Ni", "quadrupole_coupling_size_MHz": 1.66, "highest_NQR_line_MHz": 0.83}, "Se": {"Vzz_1e21_V_per_m2": -7.15, "asymmetry": 0.91}}}, "ground_state": {"method": "r²SCAN", "program": "our DFT code", "energy_above_hull_meV_per_atom": 34, "magnetic_order": "ferrimagnetic"}, "notes_on_the_results": {"notes": ["By Löwdin's projections, Ni1's d orbitals hold 8.68 electrons, and dxy + dx²−y² − (dxz + dyz)/2 − dz² is −0.03, with z along the axis of Vzz; Ni2's d orbitals hold 8.77 electrons, and dxy + dx²−y² − (dxz + dyz)/2 − dz² is −0.06, with z along the axis of Vzz; Ni3's d orbitals hold 8.70 electrons, and dxy + dx²−y² − (dxz + dyz)/2 − dz² is −0.03, with z along the axis of Vzz. These counts move charge from anions to cations, so they compare only between sites with like neighbours, and to about 0.03 electron. A positive imbalance makes Vzz more positive, but uneven p orbitals, which aren't counted, often outweigh it.", "The gradient at Ni1, Ni2 and Ni3 is less sure than the known error says. In our repeats of gradients over 0.3 × 10²¹ V/m² that passed our other checks, our DFT code's and VASP's sizes differed by over a quarter at 17 of 48 sites of Ni and 12 of 44 of Ir, against 4% of all others.", "At Se, a coarser mesh of k-points may change the gradient by up to a quarter, or by 0.04 × 10²¹ V/m² where it is small.", "Where the asymmetry is near 1, Vzz's sign and axis say little."]}, "run_times": {"this_property": ["Our DFT code, r²SCAN single point with electric field gradients, 2 runs (20 atoms, spin-polarised): 94 s (600 k-points) and 4.5 min (320 k-points) on 16 vCPUs.", "Our DFT code, r²SCAN single point (20 atoms, 320 k-points, spin-polarised): 94 s on 16 vCPUs (Intel Xeon).", "Together these used 2.0 vCPU-hours."]}}